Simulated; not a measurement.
{"series": "Selective deposition: Ru(tmm)(CO)₃ [tricarbonyl(trimethylenemethane)ruthenium], after SiMe₂(NMe₂)₂ [bis(dimethylamino)dimethylsilane], on two surfaces. The first is bare Ru(0001), and the second is each member in turn", "what_changes": "the second surface", "about": "These values are gathered from the members' own records, and the series may have further members that aren't given here. A pair of members is compared in the methods that have both. The methods disagree on it if two put it in opposite orders, each by more than any stated margin, and it's otherwise too close to tell if one is within that margin. Signs are counted likewise. A percentage is null where the mean size is within the margin. Agreement between methods doesn't show that they're right.", "quantities": [{"quantity": "the inhibitor's binding energy on the first clean surface less that on the second, in eV, which is negative where the first binds it more strongly", "methods_and_checks": ["Plane-wave PAW DFT, on periodic slabs. Learned potentials quenched any glass and proposed the poses and paths, and r²SCAN+rVV10 refined the lowest, so it gives the structures, bond lengths and charges. The other functionals' energies are single points on those structures, with hybrids only where the slab has a gap. A lower pose or path may exist, and only a few sorts of first reaction were searched. This method's transition states missed our check against measurements: r²SCAN+rVV10 put 18 of 19, mostly of small molecules on silicon and metals, lower against the gas than experiments do, and was off by 0.38 eV on average (76% of their mean size, or 3.7 decades in a rate at 250 °C), and rev-vdW-DF2 by 0.30 eV (59%). A second check judged r²SCAN+rVV10's mean errors by pass marks that we fixed beforehand. Its measurements are mostly of small molecules, and its desorptions mostly of weakly bound ones, near 200 K. The 55 free-energy barriers to desorption from metals were 22% off, mostly too high, which passes, but is no better than guessing one value for all (rev-vdW-DF2 was 30% off, mostly too low, and misses). Without Au and Ag r²SCAN+rVV10's error is 32%, which would miss. The 31 on bare oxides and graphite were 18% off, which passes (rev-vdW-DF2 was 29% off, and misses). The 20 prefactors of desorption were 1.5 decades off, mostly too high, which only just passes, but is no better than guessing one value for all. The 16 free-energy barriers to a first reaction on metals were 26% off, mostly too low, which misses (rev-vdW-DF2 was 26% off, mostly too low, and misses). The 14 free-energy barriers to a layer's decomposition on metals were 51% off, mostly too high, which misses, and is no better than guessing one value for all (rev-vdW-DF2 was 50% off, and misses). The worst was four times too high, in a perfect layer that left its fragments no free site, and 3 more layers gave no value. The 10 chances that a precursor reacts at a collision were 4.2 decades off, too high in 8, which misses, and is no better than guessing one value for all (rev-vdW-DF2 was 4.0 decades off, too high in 8, and misses). About half of those references are our estimates from the dose that saturates a face, whereas the calculation is for its best site. The 12 chances that H₂ or CH₄ reacts at a collision with a metal were 1.6 decades off, too high in 12, which passes (rev-vdW-DF2 was 1.0 decades off, too high in 10, and passes). The 43 full layers' densities were 27% off, which misses. On metals the outcome was right for 42 of 43 molecules that react on heating, and 18 of 27 that leave whole, which misses. Another 5 of its slowest cases hadn't ended. No rate was checked for a precursor of Mo, Ru or Hf, on a native oxide, or for any precursor on a layer. These are calculated steps on ideal slabs, and no forecast of whether or where a film grows, even where the methods agree. A rule that we built on such steps called 22 of 50 published cases of selective deposition rightly (44%), where always saying “no selectivity” gets 25."], "members": [{"member": "AlN(0001), with NH₂ on three in four of the top Al atoms and NH₃ on the rest", "r²SCAN+rVV10": -1.46, "rev-vdW-DF2": -1.11, "optB88-vdW": -0.9}, {"member": "amorphous Al₂O₃ with 7.2 OH per nm²", "r²SCAN+rVV10": -0.67, "rev-vdW-DF2": -0.36, "optB88-vdW": -0.09}, {"member": "amorphous HfO₂ with 6.7 OH per nm²", "r²SCAN+rVV10": -0.84, "rev-vdW-DF2": -0.67, "optB88-vdW": -0.39}, {"member": "amorphous Si₃N₄ with 4.3 NH₂ and 4.3 NH per nm²", "r²SCAN+rVV10": -1.32, "rev-vdW-DF2": -0.97, "optB88-vdW": -0.74}, {"member": "amorphous Ta₂O₅ with 4.7 OH per nm²", "r²SCAN+rVV10": -0.66, "rev-vdW-DF2": -0.39, "optB88-vdW": -0.15}, {"member": "amorphous TiO₂ with 4.1 OH per nm²", "r²SCAN+rVV10": -0.69, "rev-vdW-DF2": -0.48, "optB88-vdW": -0.24}, {"member": "hydroxylated monoclinic ZrO₂(-111), with 4.5 bridging OH per nm²", "note": "Its binding on ZrO₂ has these doubts. The face has rearranged under the bound molecule, in that 1 of its Zr–O bonds parted. The binding includes that, and no barrier to it was searched for.", "r²SCAN+rVV10": -0.49, "rev-vdW-DF2": -0.34, "optB88-vdW": -0.08}, {"member": "methylated amorphous SiO₂ (a model of SiOCH), with 2.8 Si–CH₃ and 1.4 OH per nm²", "r²SCAN+rVV10": -1.16, "rev-vdW-DF2": -0.76, "optB88-vdW": -0.56}, {"member": "β-Si₃N₄(0001) with 6.0 OH and 6.0 NH per nm²", "r²SCAN+rVV10": -1.09, "rev-vdW-DF2": -0.71, "optB88-vdW": -0.52}], "agreement": {"margin": 0.05, "all methods": {"on_each_member's_sign": {"agree": 9, "disagree": 0}, "on_each_pair's_order": {"agree": 29, "disagree": 0, "too_close_to_tell": 7}}, "rev-vdW-DF2 against r²SCAN+rVV10": {"on_each_member's_sign": {"agree": 9, "disagree": 0}, "on_each_pair's_order": {"agree": 29, "disagree": 0, "too_close_to_tell": 7}, "mean_difference": 0.288, "mean_absolute_difference_as_percent_of_the_mean_size": 30.9, "mean_absolute_difference_in_changes_between_members_as_percent_of_their_mean_size": 27.5}, "optB88-vdW against r²SCAN+rVV10": {"on_each_member's_sign": {"agree": 9, "disagree": 0}, "on_each_pair's_order": {"agree": 31, "disagree": 0, "too_close_to_tell": 5}, "mean_difference": 0.523, "mean_absolute_difference_as_percent_of_the_mean_size": 56.2, "mean_absolute_difference_in_changes_between_members_as_percent_of_their_mean_size": 20.3}}}]}